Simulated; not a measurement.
{"formula": "ZrCoSb", "space_group": "F-43m", "property": "the elastic constants, and the bulk, shear and Young's moduli", "method": {"name": "small strains, starting from the crystal as relaxed in BLYP", "program": "our DFT code", "run_in": "BLYP", "as_run": ["Our DFT code strained the relaxed crystal, in BLYP."], "in_general": "The cell is strained slightly along each independent direction, its atoms are relaxed, and the elastic constants are read from the stresses, in the ground state's own method and magnetic order. The moduli are Hill's means for a dense polycrystal at 0 K. They say how a perfect crystal gives at first, and nothing of when it yields or breaks. Our DFT code, VASP or ABINIT gives the forces and stresses, and our own scripts fit the constants to them. Outside our DFT code they also relax the atoms, and they correct VASP's stress for its cutoff."}, "notes": ["Our DFT code strained the relaxed crystal, in BLYP."], "values": {"bulk_modulus_in_GPa": 119, "shear_modulus_in_GPa": 67, "Young's_modulus_in_GPa": 169}, "structure": {"cell": {"a": 6.192}, "sites": [["Zr", "4a", 0, 0, 0], ["Co", "4c", 0.25, 0.25, 0.25], ["Sb", "4b", 0.5, 0.5, 0.5]], "relaxed_in": "BLYP", "starting_structure": "a calculated one from the Open Quantum Materials Database"}, "notes_on_the_results": {"notes": ["Elastic constants in GPa (atoms relaxed under strains of about 1%): C₁₁ = 229, C₁₂ = 63.5, C₄₄ = 58.2.", "A polycrystal, by Hill's mean: bulk modulus 119 GPa, shear modulus 67.1 GPa, Young's modulus 169 GPa, Poisson's ratio 0.26."]}, "run_times": {"this_calculation": ["Our DFT code, BLYP relaxation in a fixed cell for the elastic constants, 2 runs (3 atoms, 7×7×7 k-mesh, 3 steps): 9 s each on 4 vCPUs (Intel Xeon)."]}}